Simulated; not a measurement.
{"series": "dissociative adsorption, as the crystal changes (reaction: GaCl₃(g) → GaCl₂* + Cl*; face: (001)-2×1; cover of the other sites: none; site: whichever two nearby dimer atoms give the lowest path)", "what_changes": "the crystal", "about": "These values are gathered from the members' own records, and the series may have further members that aren't given here. A pair of members is compared in the methods that have both. The methods disagree on it if two put it in opposite orders, each by more than any stated margin, and it's otherwise too close to tell if one is within that margin. Signs are counted likewise. A percentage is null where the mean size is within the margin. Agreement between methods doesn't show that they're right.", "quantities": [{"quantity": "the largest rise on the whole way from the reactants to the products, any desorption included, in eV", "methods_and_checks": ["Plane-wave PAW DFT on slabs in the DFT code, with no zero-point terms. A learned potential proposed the structures, r²SCAN+rVV10 converged them, and any other method is a single point on those. This sort of step missed our check against measurements. Against 3 measured activation energies of hydrides' and HCl's sticking on Si(001) and Ge(001), with zero-point terms added and the lowest of our mechanisms for each, r²SCAN+rVV10 was off by 0.33 eV on average (98% of their mean size), and too low in each. On the same structures the error was 0.26 eV (77%) in HSE06-D3(BJ), 0.21 eV (62%) in rev-vdW-DF2, 0.19 eV (57%) in RPBE. An apparent activation energy of sticking is only a rough measure of the saddle's energy from the gas. RPBE has no dispersion term, so can put a state that dispersion binds, as it does a large adsorbed molecule, far too high. The methods' agreement is therefore also counted without it."], "members": [{"member": "Ge, at whichever two nearby dimer atoms give the lowest path (bare Ge and bare Ge)", "note": "Its own record lists a doubt. ", "r²SCAN+rVV10": 0.54, "HSE06-D3(BJ)": 0.55, "rev-vdW-DF2": 0.46, "RPBE": 0.5}, {"member": "Si, at whichever two nearby dimer atoms give the lowest path (bare Si and bare Si)", "note": "No saddle was found. Its own record lists a doubt.", "r²SCAN+rVV10": 0.0}]}, {"quantity": "the reaction energy, in eV", "methods_and_checks": ["Plane-wave PAW DFT on slabs in the DFT code, with no zero-point terms. A learned potential proposed the structures, r²SCAN+rVV10 converged them, and any other method is a single point on those. This sort of step missed our check against measurements. Against 3 measured activation energies of hydrides' and HCl's sticking on Si(001) and Ge(001), with zero-point terms added and the lowest of our mechanisms for each, r²SCAN+rVV10 was off by 0.33 eV on average (98% of their mean size), and too low in each. On the same structures the error was 0.26 eV (77%) in HSE06-D3(BJ), 0.21 eV (62%) in rev-vdW-DF2, 0.19 eV (57%) in RPBE. An apparent activation energy of sticking is only a rough measure of the saddle's energy from the gas. RPBE has no dispersion term, so can put a state that dispersion binds, as it does a large adsorbed molecule, far too high. The methods' agreement is therefore also counted without it."], "members": [{"member": "Ge, at whichever two nearby dimer atoms give the lowest path (bare Ge and bare Ge)", "note": "Its own record lists a doubt.", "r²SCAN+rVV10": -2.07, "HSE06-D3(BJ)": -2.21, "rev-vdW-DF2": -1.86, "RPBE": -1.13}, {"member": "Si, at whichever two nearby dimer atoms give the lowest path (bare Si and bare Si)", "note": "Its own record lists a doubt.", "r²SCAN+rVV10": -2.95, "HSE06-D3(BJ)": -3.06, "rev-vdW-DF2": -2.81, "RPBE": -2.03}], "agreement": {"margin": 0.03, "all methods but RPBE": {"on_each_member's_sign": {"agree": 2, "disagree": 0}, "on_each_pair's_order": {"agree": 1, "disagree": 0}}, "all methods": {"on_each_member's_sign": {"agree": 2, "disagree": 0}, "on_each_pair's_order": {"agree": 1, "disagree": 0}}, "HSE06-D3(BJ) against r²SCAN+rVV10": {"on_each_member's_sign": {"agree": 2, "disagree": 0}, "on_each_pair's_order": {"agree": 1, "disagree": 0}, "mean_difference": -0.125, "mean_absolute_difference_as_percent_of_the_mean_size": 5.0, "mean_absolute_difference_in_changes_between_members_as_percent_of_their_mean_size": 3.4}, "rev-vdW-DF2 against r²SCAN+rVV10": {"on_each_member's_sign": {"agree": 2, "disagree": 0}, "on_each_pair's_order": {"agree": 1, "disagree": 0}, "mean_difference": 0.175, "mean_absolute_difference_as_percent_of_the_mean_size": 7.0, "mean_absolute_difference_in_changes_between_members_as_percent_of_their_mean_size": 8.0}, "RPBE against r²SCAN+rVV10": {"on_each_member's_sign": {"agree": 2, "disagree": 0}, "on_each_pair's_order": {"agree": 1, "disagree": 0}, "mean_difference": 0.93, "mean_absolute_difference_as_percent_of_the_mean_size": 37.1, "mean_absolute_difference_in_changes_between_members_as_percent_of_their_mean_size": 2.3}}}]}